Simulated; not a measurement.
{"formula": "BiMgO3", "space_group": "P2_1/c", "property": "electric field gradients and quadrupole couplings", "method": {"name": "r²SCAN", "program": "dft", "known_error": "In our tests on 74 crystals, 83 quadrupole couplings of various elements lay typically 10% from the measured ones, and within 25% four times in five, though small ones can be far off."}, "notes": ["The gradients are for atoms at rest. Vzz is the tensor's principal value of largest size. A coupling is the size of eQVzz/h, for the isotope's tabulated quadrupole moment Q (Stone, IAEA, INDC(NDS)-0833, 2021, and for Bi arXiv:2503.19488). A site's number counts its element's sites in the structure's order. The gradients are calculated with harder PAW data than usual, which can change the gradients at elements other than Bi by about a tenth.", "Spin–orbit coupling is left out, which can move the gradients at and beside Bi. In our tests it moved some heavy elements' by next to nothing, and Bi's in Bi₂Se₃ by over half.", "The remaining notes are on the crystal's structure and ground state.", "The gap in r²SCAN is typically 20 to 30% too narrow, by our tests.", "With spin–orbit coupling a gap in r²SCAN is usually too narrow, so it needn't be nearer the real one than the gap without."], "caution": "Some of these results are doubtful; see the notes after them.", "values": {"sites": {"Bi1": {"Vzz_1e21_V_per_m2": 22.8, "asymmetry": 0.91, "Vzz_axis": "at 80° to its shortest bond (to O)", "isotope": "209Bi", "quadrupole_coupling_size_MHz": 233, "highest_NQR_line_MHz": 36.0}, "Bi2": {"Vzz_1e21_V_per_m2": -13.6, "asymmetry": 0.61, "Vzz_axis": "at 22° to its shortest bond (to O)", "isotope": "209Bi", "quadrupole_coupling_size_MHz": 139, "highest_NQR_line_MHz": 22.5}, "Mg": {"Vzz_1e21_V_per_m2": -1.78, "asymmetry": 0.77, "isotope": "25Mg", "quadrupole_coupling_size_MHz": 8.58, "highest_NQR_line_MHz": 2.36}, "O1": {"Vzz_1e21_V_per_m2": 10.6, "asymmetry": 0.16, "isotope": "17O", "quadrupole_coupling_size_MHz": 6.57, "highest_NQR_line_MHz": 1.96}, "O2": {"Vzz_1e21_V_per_m2": 9.84, "asymmetry": 0.44, "isotope": "17O", "quadrupole_coupling_size_MHz": 6.09, "highest_NQR_line_MHz": 1.77}, "O3": {"Vzz_1e21_V_per_m2": 6.51, "asymmetry": 0.21, "isotope": "17O", "quadrupole_coupling_size_MHz": 4.03, "highest_NQR_line_MHz": 1.2}}}, "structure": {"cell": {"a": 5.603, "b": 5.657, "c": 9.811, "beta": 124.61}, "sites": [["Bi", "2a", 0, 0, 0], ["Bi", "2d", 0.5, 0, 0.5], ["Mg", "4e", 0.242, 0.0213, 0.7196], ["O", "4e", 0.1278, 0.1422, 0.4613], ["O", "4e", 0.2436, 0.6895, 0.3902], ["O", "4e", 0.4135, 0.1346, 0.2716]], "relaxed_in": "r²SCAN", "starting_structure": "a guess, made by putting other elements into another crystal's structure, and relaxing or resizing it with learned potentials"}, "ground_state": {"method": "r²SCAN", "program": "dft", "energy_above_hull_meV_per_atom": 117, "magnetic_order": "none"}, "notes_on_the_results": {"notes": ["By Löwdin's projections, Bi1's p orbital along the axis of Vzz holds 0.53 electrons, and the two across it 0.56 each on average; Bi2's p orbital along the axis of Vzz holds 0.58 electrons, and the two across it 0.58 each on average. These counts move charge from anions to cations, so they compare only between sites with like neighbours, and to about 0.03 electron. In our tests an imbalance of under 0.2 electron followed the gradient poorly.", "Where the asymmetry is near 1, Vzz's sign and axis say little.", "The remaining notes are on the crystal's structure and ground state.", "Another structure of this formula, one built by analogy with a form of BaBiO₃, in space group R-3, lies 18 meV per atom below the crystal."]}, "run_times": {"this_property": ["r²SCAN single point with electric field gradients (20 atoms, 150 k-points, 800 eV cutoff): 20 s on 16 vCPUs (AMD EPYC).", "r²SCAN single point (20 atoms, 150 k-points): 10 s on 16 vCPUs (AMD EPYC).", "Together these used 8.0 vCPU-minutes."]}}